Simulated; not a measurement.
{"formula": "Sr8Bi5Sb", "space_group": "I-4", "property": "Mössbauer parameters", "of": {"nucleus": "121Sb"}, "method": {"name": "r²SCAN+rVV10", "program": "dft", "known_error": "In our tests its isomer shifts missed 16 measured ones by 0.5 mm/s on average, and its quadrupole couplings missed 83 measured ones of various elements, three of them Sb's, by 10% in the median."}, "notes": ["The parameters are for atoms at rest. Velocities are for the γ ray of 37.13 keV. The coupling is eQVzz, for the ground level's tabulated quadrupole moment Q of −543 mb (Stone, IAEA, INDC(NDS)-0833, 2021).", "The isomer shift is against InSb, from the density at the nucleus by a straight line that is fitted to the measured shifts of 16 sites. In our tests that line put InSb itself at +0.47 mm/s, and not at zero. How well it ranks similar crystals hasn't been tested.", "Spin–orbit coupling is left out, which can move the gradients at and beside Bi and Sb. In our tests it moved some heavy elements' by next to nothing, and Bi's in Bi₂Se₃ by over half."], "caution": "The crystal's structure or ground state is in some doubt; see the notes after the results.", "structure": {"cell": {"a": 10.072, "c": 10.086}, "sites": [["Sr", "8g", 0.0723, 0.1803, 0.3023], ["Sr", "8g", 0.0728, 0.3248, 0.9511], ["Bi", "2a", 0, 0, 0], ["Bi", "8g", 0.1238, 0.2504, 0.6268], ["Sb", "2c", 0, 0.5, 0.25]], "relaxed_in": "r²SCAN+rVV10", "starting_structure": "a calculated one from the Alexandria database"}, "values": {"sites": {"Sb": {"isomer_shift_mm_per_s": 1.09, "quadrupole_coupling_mm_per_s": -2.14, "Vzz_1e21_V_per_m2": 4.88, "asymmetry": 0, "Vzz_axis": "along c"}}}, "ground_state": {"method": "r²SCAN+rVV10", "program": "dft", "energy_above_hull_meV_per_atom": 23, "magnetic_order": "none"}, "notes_on_the_results": {"notes": ["By Löwdin's projections, Sb's valence shell holds 1.49 s and 3.96 p electrons, of which the p orbital along the axis of Vzz holds 1.30 electrons, and the two across it 1.33 each on average. These counts move charge from anions to cations, so they compare only between sites with like neighbours, and to about 0.03 electron. In our tests an imbalance of under 0.2 electron followed the gradient poorly. In a few test crystals an s electron was worth about −19 mm/s of shift, and a p electron +1.", "The remaining notes are on the crystal's structure and ground state.", "The ground state's Fermi level lies about 0.6 eV below a gap of about 1.5 eV, with 2 holes between them for every 14 atoms.", "Spin–orbit coupling takes the ground state's density of states at the Fermi level from 0.79 to 0.37 per eV per atom. So large a change may come from a sharp peak, and is then unreliable."]}, "run_times": {"this_property": ["r²SCAN+rVV10 single point with electric field gradients, 2 runs (14 atoms): 19 s (192 k-points) and 21 s (500 k-points) on 16 vCPUs (AMD EPYC).", "r²SCAN+rVV10 single point (14 atoms, 192 k-points): 26 s on 16 vCPUs (AMD EPYC).", "Together these used 18 vCPU-minutes."]}}